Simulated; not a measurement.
{"material": "amorphous SiO₂/largely crystalline HfO₂ with an oxide layer of Ca", "family": "dipole layers between amorphous silica and largely crystalline hafnia", "design": {"dopant": "Ca", "codopant": null, "share": 50}, "added_cations_1e14_per_cm2": {"Ca": 7.26}, "method": "Learned potentials made this structure. NEP89 quenched the two films, and PET-MAD relaxed them, and then, with every mass set to 25 u, melted the middle of the stack at 5000 K, held it at 3200 K for 4.5 ps, cooled it to 1400 K in 9 ps and then to 100 K, and relaxed it. r²SCAN at 500 eV (PAW, Γ point, dipole correction) then relaxed it for up to 12 steps, towards 0.12 eV/Å. Atoms tagged 0 stayed where the potentials put them, and those tagged 2 moved as one body. The undoped stacks' and crystalline oxides' values were calculated beforehand in the DFT code, with the same PAW files. A threshold shift is the vacuum step of a blank, which is the same stack with a layer of HfO₂, less this stack's.", "check_against_measurements": "This method missed its check: for six elements, differences between mean shifts were 0.32 V off, where 0.25 was allowed and predicting no change gives 0.44. That supports a large change's direction, and not its size. The other quantities are unchecked. No measured shift was compared for Ca.", "limits": "There is no silicon channel, gate metal or fixed charge, and the layer was put at the interface by hand. The potentials have no explicit long-range electrostatics. PET-MAD's energies favour large dipoles more than r²SCAN's do, so it probably exaggerates differences between layers. The slab's free faces can set its gap. The melt's height is fixed by an assumed volume for each oxide, which the added thickness mostly repeats.", "note": "This is one small glass. Its step scatters from glass to glass by 0.6 to 1.2 V, depending on the layer, so only the mean of many is a prediction. A state's shares are as the DFT code divides it among the atoms, and another division would give other shares.", "zero_of_the_shifts": "The blank only adds HfO₂ to HfO₂, which should shift nothing, yet its vacuum step lies 0.26 ± 0.05 V from that of the stack with no layer, for an unknown cause. So the zero of these shifts is unsure by about that much, and those from the blank were mostly more negative than the measured ones.", "threshold_shift_of_all_cells_V": {"mean": -0.842, "standard_error": 0.079, "cells": 128, "mean_from_the_stack_with_no_layer": -0.578}, "r2SCAN": {"vacuum_step_hafnia_less_silica_eV": -0.685, "slab_gap_eV": 4.014, "highest_filled_state_shares": {"O": 0.95, "Si": 0.0, "Hf": 0.05, "Ca": 0.0}, "lowest_empty_state_shares": {"O": 0.5, "Si": 0.01, "Hf": 0.38, "Ca": 0.11}, "threshold_shift_V": -0.941, "largest_force_left_eV_per_angstrom": 0.116, "dopants": {"Ca": {"effective_coordination_number": 4.7, "oxygen_bond_angstrom": 2.35, "share_of_its_oxygens_on_Si": 0.72, "share_of_its_oxygens_on_Hf": 0.45}}, "Si_O_Si_bridges": 38, "oxygens_on_one_Si": 20, "O_O_bonds": 0}, "structure_from_the_learned_potentials": {"cell_angstrom": [10.5, 10.5, 29.0], "elements": "O Si O O O O O O O O O O O Si Si Si O O Si Si O O O O Si Si O Si Si O Si O Si O O O O Si O Si Si O O O Si O O O O O Si O O O O O O O Si O Si O Si O O Si Si Si Si O O O O Hf O O O Hf O O O Hf O O Hf O O Hf Hf O O Hf O O O O Hf O O O O Hf Hf O Hf O Hf Hf O Hf O O O Hf O O Hf O O Hf O O O Hf Hf O Hf O O O O Hf Hf O O Hf O O O O O Hf O O Ca O Ca O O O Ca Ca O O Ca Ca O Ca Ca O", "tags": "1001100011101111001100100000111001101100011111010110100111100001110011001211212221112211222111111221212222212112122211212211211122122112211122211111111111111111", "positions_angstrom": [[3.108, 8.043, 9.953], [8.002, 7.991, 6.265], [7.133, 3.147, 7.636], [7.969, 6.552, 9.804], [3.652, 5.699, 11.182], [8.863, 3.274, 5.728], [6.727, 7.056, 5.878], [1.797, 2.548, 8.715], [0.714, 9.374, 11.795], [4.77, 3.463, 12.337], [1.225, 6.727, 10.856], [3.029, 1.208, 6.801], [8.362, 5.627, 14.741], [8.436, 1.15, 16.125], [9.432, 5.494, 15.994], [5.483, 7.477, 16.233], [7.755, 9.486, 5.603], [6.931, 1.698, 5.379], [5.034, 4.902, 11.693], [6.765, 10.37, 13.759], [6.109, 5.636, 8.011], [7.339, 0.576, 7.74], [0.156, 2.87, 10.644], [2.779, 5.827, 8.617], [5.842, 5.8, 6.424], [6.678, 1.872, 8.506], [9.803, 2.257, 8.184], [6.895, 0.259, 6.181], [4.442, 8.938, 9.78], [2.293, 7.581, 13.13], [1.016, 7.765, 12.162], [10.271, 7.116, 8.396], [10.006, 3.238, 6.865], [5.295, 0.193, 14.311], [7.115, 1.91, 10.052], [5.298, 10.439, 6.183], [0.141, 4.459, 15.709], [7.841, 1.576, 11.457], [10.113, 4.796, 7.311], [2.876, 5.554, 7.017], [8.895, 7.682, 9.055], [9.003, 0.464, 11.354], [0.46, 0.407, 9.659], [6.951, 8.838, 13.348], [10.15, 10.008, 10.736], [10.48, 4.486, 12.714], [8.03, 8.326, 7.85], [5.989, 4.988, 10.357], [1.516, 6.285, 6.432], [5.924, 5.81, 12.72], [10.186, 3.024, 12.196], [4.183, 9.732, 8.349], [8.502, 2.944, 12.074], [0.881, 2.665, 6.216], [4.234, 6.1, 6.293], [9.319, 8.775, 10.126], [8.047, 0.259, 14.756], [4.643, 9.845, 11.076], [2.681, 6.502, 10.12], [3.01, 3.944, 6.824], [10.464, 6.344, 6.972], [6.355, 4.455, 5.609], [4.367, 0.51, 7.386], [10.252, 6.937, 16.034], [0.245, 1.764, 13.02], [6.353, 6.282, 9.457], [2.219, 2.569, 7.135], [7.271, 3.165, 6.023], [0.417, 1.999, 9.339], [5.611, 7.718, 9.65], [9.401, 7.14, 5.966], [5.075, 1.674, 8.289], [7.229, 7.289, 19.788], [9.096, 10.086, 23.193], [3.705, 10.051, 19.737], [9.226, 7.828, 18.175], [5.595, 8.622, 21.8], [9.156, 6.074, 19.341], [2.096, 0.845, 21.613], [2.096, 3.37, 21.801], [7.346, 0.879, 23.569], [0.722, 0.66, 14.594], [2.405, 2.102, 17.822], [2.565, 1.033, 14.664], [7.345, 7.503, 22.089], [3.844, 6.13, 23.56], [5.382, 7.081, 17.862], [3.998, 3.136, 18.42], [2.096, 10.087, 23.194], [3.847, 8.938, 23.62], [9.094, 0.839, 21.61], [5.624, 0.566, 19.563], [7.178, 2.057, 19.915], [9.072, 2.387, 18.284], [0.432, 1.855, 19.995], [7.427, 4.794, 19.609], [7.29, 3.267, 18.188], [3.846, 0.88, 23.564], [2.096, 8.62, 21.802], [8.331, 0.042, 17.369], [5.596, 6.096, 21.608], [1.933, 6.076, 19.538], [3.845, 2.255, 22.094], [9.095, 3.365, 21.804], [5.596, 4.839, 23.19], [7.342, 3.689, 23.619], [3.844, 7.506, 22.091], [9.141, 0.802, 19.446], [7.344, 8.937, 23.616], [3.767, 8.561, 18.313], [3.925, 2.035, 20.019], [0.347, 3.686, 23.619], [3.605, 4.813, 19.43], [5.596, 10.088, 23.193], [9.097, 8.616, 21.801], [0.343, 6.128, 23.569], [7.387, 8.715, 18.21], [3.865, 7.283, 19.95], [9.099, 6.089, 21.608], [1.981, 0.647, 19.327], [2.09, 6.094, 21.61], [3.846, 3.689, 23.619], [8.648, 5.113, 17.412], [0.52, 8.574, 17.334], [0.345, 7.5, 22.094], [2.318, 9.85, 17.609], [5.621, 5.832, 19.452], [0.282, 9.409, 15.522], [0.346, 8.936, 23.621], [7.345, 6.13, 23.561], [10.025, 1.559, 15.917], [2.095, 4.838, 23.192], [7.344, 2.252, 22.095], [0.333, 7.242, 20.055], [0.396, 4.927, 19.022], [0.346, 2.251, 22.093], [5.595, 3.372, 21.799], [6.993, 8.114, 16.238], [5.564, 4.411, 17.854], [0.2, 10.066, 18.872], [5.598, 0.846, 21.612], [9.096, 4.837, 23.193], [0.343, 0.877, 23.565], [5.537, 9.666, 18.088], [4.065, 0.322, 16.125], [2.063, 7.29, 17.9], [4.744, 7.793, 13.207], [7.482, 2.481, 16.182], [10.155, 7.266, 12.924], [5.494, 1.848, 17.939], [6.344, 4.563, 14.654], [4.34, 1.216, 12.457], [6.768, 0.989, 12.504], [5.194, 6.326, 15.192], [1.136, 5.78, 14.167], [8.589, 5.724, 12.325], [4.244, 8.531, 16.165], [0.394, 3.2, 17.486], [8.779, 8.197, 14.678], [7.47, 10.04, 19.755]]}, "structure_after_r2SCAN": {"cell_angstrom": [10.5, 10.5, 29.0], "elements": "O Si O O O O O O O O O O O Si Si Si O O Si Si O O O O Si Si O Si Si O Si O Si O O O O Si O Si Si O O O Si O O O O O Si O O O O O O O Si O Si O Si O O Si Si Si Si O O O O Hf O O O Hf O O O Hf O O Hf O O Hf Hf O O Hf O O O O Hf O O O O Hf Hf O Hf O Hf Hf O Hf O O O Hf O O Hf O O Hf O O O Hf Hf O Hf O O O O Hf Hf O O Hf O O O O O Hf O O Ca O Ca O O O Ca Ca O O Ca Ca O Ca Ca O", "tags": "1001100011101111001100100000111001101100011111010110100111100001110011001211212221112211222111111221212222212112122211212211211122122112211122211111111111111111", "positions_angstrom": [[3.016, 8.073, 9.898], [8.002, 7.991, 6.265], [7.133, 3.147, 7.636], [7.943, 6.568, 9.797], [3.564, 5.789, 11.16], [8.863, 3.274, 5.728], [6.727, 7.056, 5.878], [1.797, 2.548, 8.715], [0.627, 9.341, 11.758], [4.636, 3.545, 12.277], [1.112, 6.738, 10.803], [3.029, 1.208, 6.801], [7.949, 5.783, 14.657], [7.773, 1.378, 16.104], [8.909, 5.692, 15.989], [4.789, 7.697, 16.135], [7.755, 9.486, 5.603], [6.931, 1.698, 5.379], [4.924, 4.99, 11.675], [6.362, 10.483, 13.632], [6.109, 5.636, 8.011], [7.339, 0.576, 7.74], [0.168, 2.897, 10.693], [2.779, 5.827, 8.617], [5.842, 5.8, 6.424], [6.678, 1.872, 8.506], [9.803, 2.257, 8.184], [6.895, 0.259, 6.181], [4.387, 8.912, 9.751], [2.078, 7.543, 13.131], [0.833, 7.732, 12.136], [10.271, 7.116, 8.396], [10.006, 3.238, 6.865], [4.813, 0.266, 13.97], [7.1, 1.951, 10.035], [5.298, 10.439, 6.183], [-0.33, 4.699, 15.816], [7.777, 1.604, 11.459], [10.113, 4.796, 7.311], [2.876, 5.554, 7.017], [8.895, 7.682, 9.055], [8.908, 0.458, 11.388], [0.418, 0.457, 9.713], [6.631, 8.969, 13.224], [10.079, 10.035, 10.748], [10.373, 4.511, 12.794], [8.03, 8.326, 7.85], [5.944, 5.038, 10.384], [1.516, 6.285, 6.432], [5.745, 5.919, 12.72], [10.125, 3.055, 12.238], [4.183, 9.732, 8.349], [8.449, 2.969, 12.048], [0.881, 2.665, 6.216], [4.234, 6.1, 6.293], [9.262, 8.826, 10.082], [7.469, 0.435, 14.758], [4.568, 9.805, 11.049], [2.576, 6.54, 10.093], [3.01, 3.944, 6.824], [10.464, 6.344, 6.972], [6.355, 4.455, 5.609], [4.367, 0.51, 7.386], [9.659, 7.157, 16.054], [0.114, 1.786, 13.089], [6.331, 6.297, 9.454], [2.219, 2.569, 7.135], [7.271, 3.165, 6.023], [0.402, 2.039, 9.365], [5.554, 7.711, 9.627], [9.401, 7.14, 5.966], [5.075, 1.674, 8.289], [6.447, 7.528, 19.74], [8.305, 10.336, 23.108], [2.964, 10.294, 19.665], [8.42, 8.041, 18.088], [4.805, 8.872, 21.714], [8.377, 6.326, 19.277], [1.305, 1.095, 21.528], [1.306, 3.62, 21.716], [6.556, 1.129, 23.483], [0.296, 0.938, 14.887], [1.549, 2.341, 17.89], [2.07, 1.402, 15.228], [6.554, 7.754, 22.004], [3.053, 6.38, 23.475], [4.739, 7.341, 17.779], [3.19, 3.353, 18.308], [1.306, 10.337, 23.109], [3.056, 9.188, 23.535], [8.303, 1.089, 21.525], [4.835, 0.81, 19.484], [6.368, 2.309, 19.838], [8.247, 2.577, 18.202], [-0.383, 2.095, 19.916], [6.656, 5.038, 19.491], [6.492, 3.48, 18.12], [3.055, 1.13, 23.479], [1.305, 8.87, 21.717], [7.588, 0.264, 17.327], [4.806, 6.346, 21.522], [1.168, 6.306, 19.468], [3.055, 2.505, 22.008], [8.305, 3.615, 21.719], [4.805, 5.089, 23.104], [6.552, 3.939, 23.534], [3.054, 7.756, 22.006], [8.344, 1.007, 19.384], [6.554, 9.188, 23.531], [3.006, 8.812, 18.219], [3.202, 2.309, 19.932], [-0.444, 3.936, 23.534], [2.816, 5.04, 19.314], [4.806, 10.338, 23.108], [8.307, 8.867, 21.716], [-0.448, 6.378, 23.484], [6.599, 8.928, 18.133], [3.112, 7.522, 19.851], [8.308, 6.339, 21.523], [1.184, 0.863, 19.288], [1.299, 6.344, 21.525], [3.056, 3.939, 23.534], [7.994, 5.316, 17.32], [-0.207, 8.773, 17.356], [-0.445, 7.75, 22.009], [1.51, 10.043, 17.625], [4.837, 6.065, 19.367], [-0.346, 9.64, 15.533], [-0.444, 9.186, 23.536], [6.554, 6.38, 23.475], [9.351, 1.828, 15.943], [1.305, 5.088, 23.107], [6.554, 2.502, 22.009], [-0.423, 7.533, 19.94], [-0.402, 5.171, 19.063], [-0.444, 2.502, 22.008], [4.805, 3.622, 21.714], [6.261, 8.413, 16.103], [4.784, 4.65, 17.774], [-0.602, 10.288, 18.856], [4.808, 1.096, 21.527], [8.305, 5.087, 23.108], [-0.447, 1.127, 23.48], [4.77, 9.934, 17.975], [3.906, 0.512, 15.992], [1.35, 7.48, 17.817], [4.455, 7.898, 13.027], [6.755, 2.675, 16.076], [9.94, 7.277, 12.864], [4.717, 2.08, 17.821], [5.905, 4.766, 14.695], [4.247, 1.346, 12.043], [6.58, 1.094, 12.399], [4.598, 6.512, 15.104], [0.814, 5.945, 14.332], [8.399, 5.664, 12.36], [3.519, 8.717, 16.087], [-0.392, 3.432, 17.618], [8.322, 8.354, 14.596], [6.664, 10.263, 19.68]]}, "run_times": ["melt and quench of 2 cells with the learned potential PET-MAD, 64 runs (160 atoms): 2,224 to 5,007 s each on 4 vCPUs (AMD EPYC, Intel Xeon).", "r²SCAN relaxation, 128 runs (160 atoms): 94 to 841 s each on 16 vCPUs (AMD EPYC, Intel Xeon).", "HSE06 single point, 4 runs (160 atoms): 440 to 697 s each on 16 vCPUs (AMD EPYC, Intel Xeon)."]}